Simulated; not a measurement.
{"formula": "ScCo2Ni4", "space_group": "I4/mmm", "property": "magnetocrystalline anisotropy and orbital moments", "method": {"name": "r²SCAN with spin–orbit coupling, in the projected form, by second variation, summed by tetrahedra", "program": "dft", "known_error": "On 20 ferromagnetic metals in our tests, given their measured structures and orders, it had the measured easy direction for 16 and the anisotropy constant within a factor of two for 10, but another order can reverse its sign. r²SCAN has no unique form for spins that can tilt. On 60 random magnets with small cells, in the DFT code but with smearing, older PAW data and coarser k-meshes, the spin–orbit part in its multicollinear form, which we trust less, differed from the projected form's by a median of 21%, and had the other sign for 6. In the projected form, second variation came within 10% of self-consistent runs for 56 of the 58 of those that had both."}, "notes": ["The anisotropy is for 0 K, and includes the dipolar energy. We haven't tested the orbital moments against measurements.", "The remaining notes are on the crystal's structure and ground state.", "r²SCAN puts the magnetic metals Cr, Fe and Co too low in energy beside many of their compounds, so one that has been made can seem unstable, most of all where that element is among its competing phases.", "r²SCAN can give a metal moments that are too large, or that the real one lacks, and can choose the wrong order."], "structure": {"cell": {"a": 6.042, "c": 4.628}, "sites": [["Sc", "2a", 0, 0, 0], ["Co", "4d", 0, 0.5, 0.25], ["Ni", "8h", 0.3029, 0.3029, 0]], "relaxed_in": "r²SCAN", "starting_structure": "a calculated one from the Alexandria database"}, "values": {"anisotropy_constant_MJ_per_m3": -0.67, "anisotropy_energy_meV_per_magnetic_atom": -0.059, "easy_plane_at_right_angles_to": "c", "direction_is_clear_of_the_k_point_error": true, "field_that_turns_it_out_of_the_plane_T": 2.3, "spin_magnetisation_T": 0.73, "orbital_moments_μB": {"spins along c": {"Sc": -0.008, "Co": 0.078, "Ni": 0.04}, "spins along a": {"Sc": -0.009, "Co": 0.068, "Ni": 0.04}}}, "ground_state": {"method": "r²SCAN", "program": "dft", "energy_above_hull_meV_per_atom": 76, "magnetic_order": "ferromagnetic"}, "notes_on_the_results": {"notes": ["Spin–orbit coupling is added to the collinear state by second variation. In r²SCAN the spin moments within atomic spheres are Sc −0.16, Co 1.98, Ni 0.54 μB. The magnetic atoms are taken to be those of Co and Ni.", "The spins lie in the plane at right angles to c. Along c they cost 0.059 meV per magnetic atom more, so K = −0.67 MJ/m³, to within about 0.07 from the k-points and how they are summed.", "In meV per magnetic atom, the energy along a less that along c is made of −0.057 from spin–orbit coupling in second variation with smearing, −0.013 from removing the smearing and +0.011 from the dipolar fields between the atoms (without a sample's shape). Half the change in each element's spin–orbit energy is Sc +0.000, Co −0.027, Ni −0.029. That splits what two elements cause together equally between them, and would add up to the first part if second order were exact.", "Orbital moments are means over a site's atoms, projected on orthogonalised (Löwdin) atomic orbitals, in second variation, and positive where parallel to the atom's spin.", "As a magnet it has no easy axis, and so no magnetic hardness.", "The dipolar part is summed over the spin density of the run without spin–orbit coupling. It leaves out each atom's field on itself, taking an atom to be all the points that lie nearest to it.", "In its projected form, r²SCAN sees the spin density only along the direction that is being tested, so a tilt of the spins away from that direction has no exchange field.", "The finest k-mesh has 13,824 points. The directions' energies are summed on it by tetrahedra, which have no smearing but converge more slowly with the k-mesh. The density, the spin and orbital moments and the elements' shares have a Gaussian smearing of 0.1 eV. The PAW data and the cutoff, of 561 eV, are the defaults of the DFT code."]}, "run_times": {"this_property": ["r²SCAN single point (7 atoms, 8×8×8 k-mesh, spin-polarised): 20 s on 4 vCPUs (Intel Xeon).", "NumPy and SciPy, dipolar sum over the spin density: 4 s on 4 vCPUs (Intel Xeon).", "r²SCAN single point with force-theorem magnetic anisotropy, continued from the converged state, 2 runs (7 atoms, 8×8×8 k-mesh, spin-polarised): 3.0 min (16×16×16 k-mesh for the non-self-consistent bands) and 6.4 min (24×24×24 k-mesh for the non-self-consistent bands) on 4 vCPUs (Intel Xeon).", "Together these used 39 vCPU-minutes."]}}